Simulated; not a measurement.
{"formula": "La5Sn2N2", "space_group": "P4/mmm", "property": "relaxed structure and formation energy", "method": {"name": "r²SCAN+rVV10", "program": "dft"}, "notes": ["A learned potential took the relaxation's first steps, and DFT finished it. No distortion of lower symmetry was looked for, except any that an order of spins or orbitals brings, so the crystal may be unstable against one.", "The values with spin–orbit coupling rest on a further run, with no atom moved. All the others leave it out.", "The hull is built from a list of measured and predicted phases of these elements, in the same method. Most of those were relaxed by a learned potential and then loosely by DFT, which in a few left the potential's cell as it was.", "The states at the Fermi level are averaged over about 0.1 eV.", "A label such as La1 counts that element's sites, in the structure's order.", "The formation energy is relative to double hcp La, grey Sn and N₂ molecules.", "Our list of phases has no other structure of this formula, so none was compared."], "values": {"formation_energy_eV_per_atom": -1.185, "energy_above_hull_meV_per_atom": 43, "cohesive_energy_eV_per_atom": 5.37, "band_gap_eV": 0.0, "states_at_fermi_level_per_eV_per_atom": 0.33, "unenhanced_sommerfeld_coefficient_mJ_per_K2_per_mol_of_atoms": 0.78, "density_g_per_cm3": 6.35, "volume_Å3_per_atom": 27.88, "magnetic_order": "none", "formation_energy_with_spin_orbit_eV_per_atom": -1.188, "band_gap_with_spin_orbit_eV": 0.0, "states_at_fermi_level_with_spin_orbit_per_eV_per_atom": 0.33, "dimensions_of_bonding": 3, "is_polar": false, "nearest_neighbours_Å": {"La–N": 2.4, "La–Sn": 3.31}, "neighbours": {"La1": "2 N at 2.40 Å (180° apart), 4 Sn at 3.54 Å and 8 La at 3.79 Å", "La2": "2 N at 2.54 Å (160° apart), 4 Sn (2 at 3.31 and 2 at 3.79 Å) and 6 La (4 at 3.54 and 2 at 3.79 Å)", "Sn1": "12 La (4 at 3.54 and 8 at 3.79 Å)", "Sn2": "8 La at 3.31 Å [distorted cube]", "N": "5 La (1 at 2.40 and 4 at 2.54 Å) [NLa₅ square pyramid]"}, "lowest_mixture_of_other_formulas": [{"formula": "La5Sn3N", "space_group": "C2/c", "share_of_atoms": 0.5, "formation_energy_eV_per_atom": -1.09, "structure_is_by_analogy": true}, {"formula": "La3SnN", "space_group": "Pm-3m", "share_of_atoms": 0.278, "formation_energy_eV_per_atom": -1.186, "structure_is_from": "the Materials Project"}, {"formula": "LaN", "space_group": "I4mm", "share_of_atoms": 0.222, "formation_energy_eV_per_atom": -1.593, "structure_is_from": "our own calculations"}], "energy_above_that_mixture_meV_per_atom": 43}, "structure": {"cell": {"a": 5, "c": 10.038}, "sites": [["La", "1a", 0, 0, 0], ["La", "4i", 0, 0.5, 0.2834], ["Sn", "1c", 0.5, 0.5, 0], ["Sn", "1d", 0.5, 0.5, 0.5], ["N", "2g", 0, 0, 0.2394]], "relaxed_in": "r²SCAN+rVV10", "before_relaxation": {"source": "a calculated one from the Alexandria database", "space_group": "P4/mmm", "cell": {"a": 5.024, "c": 10.073}, "sites": [["La", "1a", 0, 0, 0], ["La", "4i", 0, 0.5, 0.2827], ["Sn", "1c", 0.5, 0.5, 0], ["Sn", "1d", 0.5, 0.5, 0.5], ["N", "2g", 0, 0, 0.2394]]}}, "notes_on_the_results": {"notes": ["The LaN in the mixture lies 10 meV per atom below a measured form, which is in space group Fm-3m (COD 1537959).", "No lower state came from starting with parallel spins."], "on_the_method": {"known_error": "On compounds with a large volume per atom in our tests, it missed measured formation enthalpies by 0.06 eV per atom and volumes by 1.7% on average. Its competing phases and elements may have used any of our builds. Put on one zero, their energies agreed within 0.13 meV per atom in nine of ten, but about one magnetic run in fifty ended in another state."}}, "run_times": {"relaxation_and_ground_state": ["The learned potential PET-MAD, first guess at the structure, which DFT may not use (9 atoms): 13 s on 4 vCPUs (AMD EPYC).", "r²SCAN+rVV10 single point, 5 runs (9 atoms): from 10 s (128 k-points, light settings) to 20 s (384 k-points) on 4 vCPUs (AMD EPYC), summing to 79 s.", "r²SCAN+rVV10 relaxation (9 atoms, 144 k-points, 5 steps): 9 s on 16 vCPUs (AMD EPYC).", "r²SCAN+rVV10 single point with band energies (9 atoms, 192 k-points, bands at 93 k-points): 11 s on 16 vCPUs (AMD EPYC).", "r²SCAN+rVV10 single point with density of states (9 atoms, 64 k-points, 512-point k-mesh for the density of states): 19 s on 4 vCPUs (AMD EPYC).", "r²SCAN+rVV10+SOC single point with density of states (9 atoms, 64 k-points, 512-point k-mesh for the density of states): 23 s on 16 vCPUs (AMD EPYC).", "Together these used 19 vCPU-minutes."]}}